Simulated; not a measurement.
{"material": "I4₁md NbP(001) on Pm-3m Fe₄N(100)", "family": "joints between two conductors", "design": {"substrate": "Fe4N", "film": "NbP", "fit": 1}, "method": "One abrupt interface between two stoichiometric slabs in vacuum, at 0 K, with the film strained to the substrate. Indices are on the axes of each space group's standard setting. Each crystal was relaxed beforehand in r²SCAN+rVV10 in VASP. The learned potential PET-MAD ranked its faces and endings, and with D3 chose the arrangement, and but for magnetic metals and some other magnets set the film's thinning and inner displacements and each slab's far face, which DFT holds as they are. On earlier builds of our DFT code (PAW, 480 eV, dipole correction), r²SCAN+rVV10 first relaxed up to 6 Å on each side of the interface, and the same atoms of each slab alone, for up to three pairs of endings. The reported pair is the one that then had the highest work of separation less the cost of its two cuts, which is the potential's less what the bare slabs gain in DFT. The (001) of NbP is cut with its metal outermost. Wherever its bare slab's outer plane isn't yet wholly of P, the method starts that slab again with its outer bilayer slid and turned over, so that each Nb lies over an atom of P in the next bilayer, and each P over one of Nb. The film is then joined to the substrate again. PET-MAD, with D3, tries 48 placings of the two relaxed slabs as rigid bodies, and r²SCAN+rVV10 relaxes the best. That cell ends 0.94 J/m² below the first, so it's reported, and its positions from the learned potential are that placing's. In the reported joined cell, NbP's outer plane is wholly of P. The other bare slab is the search's own, and may not be its lowest.", "check_against_measurements": {"summary": "The works were compared with published values for 30 pairs. The 6 pairs of solid elements, whose values rest on estimated surface energies, were 0.27 J/m² off (root mean square), but the 24 of a metal on a carbide, nitride or boride, mostly measured as liquid drops and then raised by 28% (the median by which the solid metals' calculated surface energies exceed their liquids' measured surface tensions), were 1.3 J/m² too high on average, and their differences hardly beat predicting none (1.15 against 1.26 J/m²). The work functions of 41 faces, nearly all of elements, were 0.31 eV off, and 0.11 eV too low on average. Works between other compounds, and the distance, are unchecked. About a fifth of the library was added after this comparison: most of its magnets, ordered alloys and semimetals, every crystal of over 24 atoms, and those with Pr, Nd or a noble gas.", "properties": {"work of separation": {"bar": "missed, with an error in a change of 1.18 J/m², against a bar of 0.45 and 1.44 for predicting no change", "least_change_taken_as_resolved": "1.45 J/m²"}, "contact potential": {"bar": "missed, with an error in a change of 0.41 eV, against a bar of 0.30 and 0.82 for predicting no change", "least_change_taken_as_resolved": "0.45 eV"}}}, "warnings": ["r²SCAN often makes a magnetic metal's moments too large, as it may Fe₄N's.", "Nothing tests how far the two crystals would react in time, or whether this interface could be grown. Other faces, endings or oxygen contents can give very different values."], "caution": "Some of these results are doubtful; see the notes after them.", "substrate": {"formula": "Fe4N", "space_group": "Pm-3m", "lattice_lengths_A": [3.789, 3.789, 3.789], "face": "(100)", "cells_in_the_ending": 1, "outer_planes_before_relaxing": "Fe₂, Fe₂N at 1.9 Å", "on_the_relaxed_bare_face": "each element's outermost atom lies at a depth of 0.0 Å for Fe and 2.0 Å for N", "bare_work_function_eV": 4.16}, "film": {"formula": "NbP", "space_group": "I4_1md", "lattice_lengths_A": [3.334, 3.334, 11.399], "face": "(001)", "cells_in_the_ending": 1, "outer_planes_before_relaxing": "Nb, P at 0.9 Å, Nb at 2.8 Å", "on_the_relaxed_bare_face": "each element's outermost atom lies at a depth of 0.0 Å for P and 0.8 Å for Nb", "note": "The lattice lengths are the unstrained crystal's, and the bare levels the strained film's.", "bare_work_function_eV": 4.59}, "fit": "5 cells of NbP(001) on 4 of Fe₄N(100), with [120] along [010], in 57.4 Å² and 130 atoms; the film is strained by +1.7% and +1.7% in the plane and −1.5% along its normal", "values": {"work_of_separation_J_per_m2": 3.81, "shortest_distance_across_A": 2.22, "contact_potential_eV": 0.43}, "standard_errors": {}, "definitions": {"work_of_separation_J_per_m2": "The energy to part the interface into two relaxed slabs, with the film still strained.", "shortest_distance_across_A": "The shortest distance between an atom of the substrate and one of the film.", "contact_potential_eV": "The film's work function less the substrate's, on the bare faces that join."}, "search": ["the learned potential PET-MAD, with D3's dispersion, relaxed 32 placings of 2 pairs of endings, and has a work of separation of 5.15 J/m² for the first joined cell, against its own bare slabs", "Fe₄N ends, before relaxing and in one cell of its face, in Fe₂, Fe₂N at 1.9 Å", "NbP ends, before relaxing and in one cell of its face, in Nb, P at 0.9 Å, Nb at 2.8 Å", "the potential has no spin, and was given Cr in place of Fe", "in the search, magnetic Fe₄N kept its bulk's structure throughout"], "other_endings": ["ranked 0.71 J/m² behind, before the first pair was started again, was the pair with Fe₄N ending in Fe₂N, Fe₂ at 1.9 Å", "only the first pair of endings was started again, so the others' values aren't given"], "bonding": "shortest distance across 2.22 Å (P–Fe, the film's atom first); contacts within 1.17 times their covalent radii and 0.7 Å of both atoms' shortest: P–Fe 27.9 per nm² at 2.22–2.77 Å, Nb–Fe 7.0 per nm² at 2.77–2.83 Å", "magnetism": ["bulk Fe₄N is ferromagnetic, with 2.7 to 3.1 µB on Fe and 10.9 µB for each formula unit, which came lowest from 6 collinear starts in VASP's r²SCAN before it was relaxed, by 132 meV for each magnetic atom; longer and non-collinear orders weren't tried, and the real crystal's may differ", "in our DFT code, by Hirshfeld's partition and not in VASP's spheres, its magnetic atoms nearest the interface have 2.5 to 2.7 µB on Fe, against 3.2 to 3.4 µB on Fe at the bare face; inside the slab they have 2.6 to 3.0 µB on Fe", "with spins started as in the bulk, the joined cell has 174.3 µB, and its parts 180.5"], "moments_of_the_structures_atoms_bohr_magnetons": [2.91, 2.91, 0.14, 2.95, 2.61, 2.58, 2.59, 0.13, 2.99, 2.59, 2.58, 2.59, 0.12, 2.98, 2.56, 2.59, 2.51, 0.11, 2.71, 2.53, 2.91, 2.91, 0.14, 2.95, 2.61, 2.58, 2.59, 0.13, 2.99, 2.6, 2.59, 2.59, 0.13, 2.98, 2.57, 2.56, 2.51, 0.11, 2.71, 2.56, 2.91, 2.91, 0.14, 2.95, 2.61, 2.59, 2.59, 0.13, 2.99, 2.59, 2.6, 2.59, 0.12, 2.98, 2.56, 2.52, 2.51, 0.11, 2.72, 2.53, 2.91, 2.91, 0.14, 2.95, 2.61, 2.59, 2.59, 0.13, 2.99, 2.6, 2.59, 2.59, 0.13, 2.98, 2.57, 2.64, 2.51, 0.11, 2.72, 2.56, 0.0, 0.0, 0.0, 0.0, 0.0, 0.01, 0.0, -0.03, -0.02, -0.09, 0.0, 0.0, 0.0, -0.0, 0.0, 0.03, 0.0, -0.03, -0.02, -0.09, 0.0, 0.0, 0.0, -0.0, 0.0, 0.02, 0.0, -0.03, -0.01, -0.08, 0.0, 0.0, 0.0, 0.0, 0.0, 0.03, 0.0, -0.03, -0.01, -0.16, 0.0, 0.0, 0.0, 0.0, 0.0, 0.02, 0.0, -0.03, 0.0, -0.08], "structure": {"cell_A": [[7.579, 0.0, 0.0], [0.0, 7.579, 0.0], [0.0, 0.0, 40.32]], "symbols": "Fe Fe N Fe Fe Fe Fe N Fe Fe Fe Fe N Fe Fe Fe Fe N Fe Fe Fe Fe N Fe Fe Fe Fe N Fe Fe Fe Fe N Fe Fe Fe Fe N Fe Fe Fe Fe N Fe Fe Fe Fe N Fe Fe Fe Fe N Fe Fe Fe Fe N Fe Fe Fe Fe N Fe Fe Fe Fe N Fe Fe Fe Fe N Fe Fe Fe Fe N Fe Fe P Nb P Nb P Nb P Nb P Nb P Nb P Nb P Nb P Nb P Nb P Nb P Nb P Nb P Nb P Nb P Nb P Nb P Nb P Nb P Nb P Nb P Nb P Nb P Nb P Nb", "substrate_atoms": 80, "positions_from_the_learned_potential_A": [[0.0, 1.89, 6.61], [1.89, 0.0, 6.61], [1.89, 1.89, 6.61], [0.0, 0.0, 8.5], [1.89, 1.89, 8.5], [0.0, 1.89, 10.4], [1.89, 0.0, 10.4], [1.89, 1.89, 10.4], [0.0, 0.0, 12.29], [1.89, 1.89, 12.29], [0.0, 1.89, 14.19], [1.89, 0.0, 14.19], [1.89, 1.89, 14.19], [7.57, 7.57, 16.07], [1.89, 1.89, 16.07], [7.57, 1.88, 17.96], [1.88, 7.57, 17.96], [1.88, 1.88, 17.97], [7.57, 7.57, 19.58], [1.89, 1.89, 19.99], [0.0, 5.68, 6.61], [1.89, 3.79, 6.61], [1.89, 5.68, 6.61], [0.0, 3.79, 8.5], [1.89, 5.68, 8.5], [0.0, 5.68, 10.4], [1.89, 3.79, 10.4], [1.89, 5.68, 10.4], [0.0, 3.79, 12.29], [1.89, 5.68, 12.29], [0.0, 5.68, 14.19], [1.89, 3.79, 14.19], [1.89, 5.68, 14.19], [7.57, 3.78, 16.07], [1.89, 5.68, 16.07], [7.57, 5.67, 17.96], [1.88, 3.78, 17.96], [1.88, 5.67, 17.97], [7.57, 3.78, 19.58], [1.89, 5.68, 19.99], [3.79, 1.89, 6.61], [5.68, 0.0, 6.61], [5.68, 1.89, 6.61], [3.79, 0.0, 8.5], [5.68, 1.89, 8.5], [3.79, 1.89, 10.4], [5.68, 0.0, 10.4], [5.68, 1.89, 10.4], [3.79, 0.0, 12.29], [5.68, 1.89, 12.29], [3.79, 1.89, 14.19], [5.68, 0.0, 14.19], [5.68, 1.89, 14.19], [3.78, 7.57, 16.07], [5.68, 1.89, 16.07], [3.78, 1.88, 17.96], [5.67, 7.57, 17.96], [5.67, 1.88, 17.97], [3.78, 7.57, 19.58], [5.68, 1.89, 19.99], [3.79, 5.68, 6.61], [5.68, 3.79, 6.61], [5.68, 5.68, 6.61], [3.79, 3.79, 8.5], [5.68, 5.68, 8.5], [3.79, 5.68, 10.4], [5.68, 3.79, 10.4], [5.68, 5.68, 10.4], [3.79, 3.79, 12.29], [5.68, 5.68, 12.29], [3.79, 5.68, 14.19], [5.68, 3.79, 14.19], [5.68, 5.68, 14.19], [3.78, 3.78, 16.07], [5.68, 5.68, 16.07], [3.78, 5.67, 17.96], [5.67, 3.78, 17.96], [5.67, 5.67, 17.97], [3.78, 3.78, 19.58], [5.68, 5.68, 19.99], [7.58, 1.87, 33.71], [6.82, 7.17, 32.87], [1.51, 2.63, 30.93], [0.76, 0.36, 29.99], [0.75, 4.15, 28.11], [7.57, 1.87, 27.2], [6.81, 3.39, 25.31], [6.06, 1.12, 24.48], [4.54, 4.15, 21.79], [0.75, 0.36, 22.6], [1.52, 6.42, 33.71], [0.76, 4.14, 32.87], [3.03, 7.18, 30.93], [2.27, 4.9, 29.99], [2.27, 1.12, 28.11], [1.51, 6.42, 27.2], [0.75, 0.36, 25.31], [7.57, 5.66, 24.48], [3.02, 7.18, 21.79], [6.81, 3.39, 22.6], [4.55, 0.35, 33.71], [3.79, 5.66, 32.87], [6.06, 1.11, 30.93], [5.3, 6.42, 29.99], [5.3, 2.63, 28.11], [4.54, 0.36, 27.2], [3.78, 1.87, 25.31], [3.03, 7.18, 24.48], [6.06, 1.12, 21.79], [5.3, 6.42, 22.6], [6.06, 4.9, 33.71], [5.31, 2.63, 32.87], [7.58, 5.66, 30.93], [6.82, 3.39, 29.99], [6.82, 7.18, 28.11], [6.06, 4.91, 27.2], [5.3, 6.42, 25.31], [4.54, 4.15, 24.48], [1.51, 2.63, 21.79], [3.78, 1.88, 22.6], [3.03, 3.38, 33.71], [2.27, 1.11, 32.87], [4.55, 4.14, 30.93], [3.79, 1.87, 29.99], [3.78, 5.66, 28.11], [3.03, 3.39, 27.2], [2.27, 4.91, 25.31], [1.51, 2.63, 24.48], [7.57, 5.66, 21.79], [2.27, 4.91, 22.6]], "relaxed_positions_A": [[0.0, 1.89, 6.61], [1.89, 0.0, 6.61], [1.89, 1.89, 6.61], [0.0, 0.0, 8.5], [1.89, 1.89, 8.5], [0.0, 1.89, 10.4], [1.89, 0.0, 10.4], [1.89, 1.89, 10.4], [0.0, 0.0, 12.29], [1.89, 1.89, 12.29], [0.0, 1.89, 14.19], [1.89, 0.0, 14.19], [1.89, 1.89, 14.19], [7.56, 7.57, 16.06], [1.86, 1.87, 16.08], [7.57, 1.89, 18.1], [1.9, 7.56, 17.82], [1.89, 1.86, 17.98], [7.21, 7.48, 19.9], [1.92, 1.33, 19.87], [0.0, 5.68, 6.61], [1.89, 3.79, 6.61], [1.89, 5.68, 6.61], [0.0, 3.79, 8.5], [1.89, 5.68, 8.5], [0.0, 5.68, 10.4], [1.89, 3.79, 10.4], [1.89, 5.68, 10.4], [0.0, 3.79, 12.29], [1.89, 5.68, 12.29], [0.0, 5.68, 14.19], [1.89, 3.79, 14.19], [1.89, 5.68, 14.19], [7.59, 3.79, 16.06], [1.91, 5.68, 16.08], [7.57, 5.68, 17.96], [1.8, 3.78, 17.96], [1.89, 5.69, 17.97], [7.93, 3.87, 19.9], [1.81, 6.13, 19.88], [3.79, 1.89, 6.61], [5.68, 0.0, 6.61], [5.68, 1.89, 6.61], [3.79, 0.0, 8.5], [5.68, 1.89, 8.5], [3.79, 1.89, 10.4], [5.68, 0.0, 10.4], [5.68, 1.89, 10.4], [3.79, 0.0, 12.29], [5.68, 1.89, 12.29], [3.79, 1.89, 14.19], [5.68, 0.0, 14.19], [5.68, 1.89, 14.19], [3.83, 7.58, 16.09], [5.72, 1.91, 16.08], [3.78, 1.89, 17.96], [5.77, 7.58, 17.96], [5.68, 1.92, 17.98], [4.21, 7.7, 19.79], [5.64, 2.45, 19.87], [3.79, 5.68, 6.61], [5.68, 3.79, 6.61], [5.68, 5.68, 6.61], [3.79, 3.79, 8.5], [5.68, 5.68, 8.5], [3.79, 5.68, 10.4], [5.68, 3.79, 10.4], [5.68, 5.68, 10.4], [3.79, 3.79, 12.29], [5.68, 5.68, 12.29], [3.79, 5.68, 14.19], [5.68, 3.79, 14.19], [5.68, 5.68, 14.19], [3.74, 3.78, 16.09], [5.66, 5.68, 16.08], [3.78, 5.68, 18.08], [5.67, 3.79, 17.82], [5.68, 5.67, 17.97], [3.35, 3.66, 19.78], [5.75, 5.23, 19.88], [7.58, 1.88, 33.49], [6.82, 7.19, 32.64], [1.51, 2.64, 30.71], [0.76, 0.37, 29.77], [0.75, 4.16, 27.89], [7.57, 1.89, 26.97], [6.82, 3.41, 25.09], [6.05, 1.13, 24.24], [4.55, 4.21, 21.57], [0.78, 0.37, 22.38], [1.51, 6.43, 33.49], [0.76, 4.16, 32.64], [3.03, 7.19, 30.71], [2.27, 4.92, 29.77], [2.27, 1.13, 27.89], [1.51, 6.43, 26.97], [0.75, 0.37, 25.09], [7.57, 5.68, 24.22], [3.01, 7.14, 21.57], [6.79, 3.41, 22.38], [4.55, 0.37, 33.49], [3.79, 5.67, 32.64], [6.06, 1.13, 30.71], [5.3, 6.43, 29.77], [5.3, 2.64, 27.89], [4.54, 0.37, 26.97], [3.78, 1.89, 25.07], [3.03, 7.19, 24.24], [6.08, 1.11, 21.58], [5.3, 6.45, 22.39], [6.06, 4.91, 33.49], [5.31, 2.64, 32.64], [7.58, 5.67, 30.71], [6.82, 3.4, 29.77], [6.82, 7.19, 27.89], [6.06, 4.92, 26.97], [5.3, 6.43, 25.09], [4.54, 4.17, 24.24], [1.48, 2.67, 21.58], [3.78, 1.89, 22.29], [3.03, 3.4, 33.49], [2.27, 1.13, 32.64], [4.55, 4.16, 30.71], [3.79, 1.88, 29.77], [3.78, 5.68, 27.89], [3.02, 3.4, 26.97], [2.27, 4.92, 25.09], [1.51, 2.64, 24.24], [7.57, 5.68, 21.45], [2.26, 4.9, 22.39]], "largest_force_eV_per_A": 0.07}, "notes_on_the_results": {"warnings": ["The joined cell has rearranged, moving an atom of Nb in NbP by 2.0 Å, and another search could end elsewhere.", "Alone, the slab of NbP has rearranged, moving an atom of Nb by 2.0 Å, much as in the joined cell. Its bare levels are that slab's, and the work is measured against it.", "The new slab is one more start, and not a search of the face's reconstructions, and the second joined cell is one more placing. A lower joined cell would have a higher work, and could have another line-up and dipole. The comparison with measurements had each search's own bare slabs and joined cell, so it doesn't test a work that is found this way.", "The pairs of endings were ranked before this one was started again, and another could come first if it were too. The standard errors don't allow for that, or for a tie between endings."]}, "run_times": ["structure search with the learned potential PET-MAD and D3 (130 atoms): 151 s on 16 vCPUs (AMD EPYC).", "r²SCAN+rVV10 relaxation of a slab in our DFT code, 7 runs (50 to 130 atoms): 54 to 2,586 s each on 16 vCPUs (AMD EPYC, Intel Xeon).", "r²SCAN+rVV10 single point of a slab in our DFT code, 2 runs (130 atoms): 313 to 410 s each on 60 vCPUs (AMD EPYC).", "r²SCAN+rVV10 single point of a slab in our DFT code, 3 runs (50 to 80 atoms): 92 to 154 s each on 16 vCPUs (AMD EPYC, Intel Xeon).", "r²SCAN+rVV10 single point of a slab, with spin, in our DFT code, 2 runs (130 atoms): 449 to 629 s each on 32 vCPUs (AMD EPYC).", "r²SCAN+rVV10 single point of a slab, with spin, in our DFT code (80 atoms): 141 s on 16 vCPUs (AMD EPYC).", "r²SCAN+rVV10 single point of a slab in our DFT code, 2 runs (50 atoms): 43 to 149 s each on 8 vCPUs (AMD EPYC, Intel Xeon).", "r²SCAN+rVV10 relaxation of a slab in our DFT code (50 atoms): 155 s on 8 vCPUs (Intel Xeon).", "search of a film's placings with the learned potential PET-MAD and D3 (130 atoms): 70 s on 16 vCPUs (Intel Xeon).", "r²SCAN+rVV10 relaxation of a slab in our DFT code (130 atoms): 907 s on 16 vCPUs (AMD EPYC)."]}